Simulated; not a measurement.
{"formula": "PbLu2F8", "space_group": "C2/m", "property": "orbital make-up of the electronic states", "method": {"name": "r²SCAN, with Löwdin's projections of the states", "program": "our DFT code", "known_error": "In our tests on 61 crystals, our DFT code and VASP agreed within 0.05 eV on a centre and 1 point on a share nine times in ten, but another choice of orbitals often changes a share by 10 to 60% of itself, and typically moves a centre by 0.1 eV, or by 0.3 for an early metal's d and 0.7 for a metal's p."}, "notes": ["Our DFT code projects the states on free atoms' orbitals, made orthogonal by Löwdin's method, and our own script averages over energy, so counts and shares are approximate.", "A shell's centre is the mean energy of the middle 80% of its filled states, over all its element's atoms, and its marks are the means around their 10% and 90% points. Its count includes its share of the bonds, so a formally empty shell has one too.", "What a shell has below the lowest energy that is counted, as in the 2s bands of N, O and F, is left out, so its count can be short.", "Energies are from the valence-band top, and states are counted down to −12 eV, or −17 for Pb 6s. A shell may have gaps between its marks, so its centre is a mean and needn't be a level. Weight in a distant band can pull a mark far out, and the centre too.", "The shares of the highest filled and the lowest empty state are means over any states that are degenerate with them. Those within 0.3 eV can differ, since a flatter band nearby can outweigh that state.", "The rest of the states lies in shells that aren't named, such as most elements' outer s, or in no orbital, as between the atoms. Most metals' empty p shells aren't projected on, so their neighbours' counts and shares take in part of that weight.", "The d shell of Lu is wide enough to take in part of the neighbours' states, so its weight in the filled states can be too high.", "r²SCAN puts Lu's filled 4f levels too high, so their centre is too shallow, and their share of the highest filled states can be too high.", "These states are calculated without spin–orbit coupling, which would split Lu 4f and Pb 6p.", "The remaining notes are on the crystal's structure and ground state.", "Without spin–orbit coupling, the gap in r²SCAN of a halide of Tl or Pb is typically about 10% too narrow.", "With spin–orbit coupling a gap in r²SCAN is usually too narrow, so it needn't be nearer the real one than the gap without."], "structure": {"cell": {"a": 6.822, "b": 10.165, "c": 4.18, "beta": 100.9}, "sites": [["Pb", "2a", 0, 0, 0], ["Lu", "4h", 0, 0.3223, 0.5], ["F", "4g", 0, 0.254, 0], ["F", "4i", 0.3866, 0, 0.2148], ["F", "8j", 0.1894, 0.138, 0.5708]], "relaxed_in": "r²SCAN", "starting_structure": "a calculated one, made by putting other elements into a structure from the Materials Project or the Crystallography Open Database and relaxing it with the learned potential PET-OMat"}, "values": {"filled_shells": {"Pb 6s": {"electrons_per_atom": 1.9, "centre_eV": -3.94, "lower_mark_eV": -5.7, "upper_mark_eV": -0.2}, "Pb 6p": {"electrons_per_atom": 0.6, "centre_eV": -2.99, "lower_mark_eV": -3.8, "upper_mark_eV": -1.5}, "Lu 5d": {"electrons_per_atom": 1.0, "centre_eV": -3.09, "lower_mark_eV": -4.3, "upper_mark_eV": -1.6}, "Lu 4f": {"electrons_per_atom": 14.0, "centre_eV": -0.52, "lower_mark_eV": -1.2, "upper_mark_eV": -0.3}, "F 2p": {"electrons_per_atom": 5.6, "centre_eV": -2.19, "lower_mark_eV": -3.6, "upper_mark_eV": -0.7}}, "shares_within_0.3_eV_of_the_valence_band_top_percent": {"Lu 4f": 61, "F 2p": 33, "Pb 6s": 5}, "shares_within_0.3_eV_of_the_conduction_band_bottom_percent": {"Pb 6p": 75, "F 2p": 8, "Lu 5d": 6, "the rest": 11}, "shares_of_the_highest_filled_state_percent": {"F 2p": 43, "Lu 4f": 43, "Pb 6s": 13}, "shares_of_the_lowest_empty_state_percent": {"Pb 6p": 74, "Lu 5d": 7, "F 2p": 7, "the rest": 12}}, "ground_state": {"method": "r²SCAN", "program": "our DFT code", "energy_above_hull_meV_per_atom": 12, "magnetic_order": "none"}, "run_times": {"this_property": ["Our DFT code, r²SCAN single point with density of states (11 atoms, 150 k-points, 1,400-point k-mesh for the density of states): 53 s on 16 vCPUs (Intel Xeon)."]}}